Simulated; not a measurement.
{"formula": "ZrS", "space_group": "P4/nmm", "property": "phonon spectrum", "method": {"name": "harmonic phonons by finite displacements in r²SCAN", "program": "The DFT code for the forces and phonopy 4.13 for the interpolation, with our own scripts for the force constants and sums", "known_error": "In our tests on crystals that r²SCAN makes metals without moments, the entropy at 298 K was typically 2% from the measured one and at worst 13% too low (13 crystals), the highest optical frequency at Γ, without any longitudinal shift, typically 4% and at worst 14% (14), and the zone's boundary wasn't tested."}, "notes": ["The force constants are from frozen waves at 12 distinct wavevectors, on a superlattice that is at least 11 Å across.", "The electrons are smeared by 0.15 eV, which weakens any anomaly that comes from the Fermi surface.", "The sums over the modes are given whether or not the crystal survives to each temperature, and leave out anharmonicity, thermal expansion and the electrons' part.", "The k-points can move a metal's low modes far: in our tests a denser mesh raised one by half in one metal, and made a large imaginary one real in another.", "An instability that the Fermi surface causes between the calculated wavevectors could be missed, as could a weak one to a uniform strain.", "The Debye temperature is that of a Debye spectrum with the same mean frequency, and can lie far from the usual one, which rests on the sound waves.", "The dispersion's lines are in the reciprocal axes of the conventional cell, and run from Γ up to the wave that doubles the primitive cell. A point with * is interpolated, which is least sure for the lowest branches, and can make a real mode imaginary."], "values": {"has_imaginary_modes": false, "highest_frequency_cm-1": 335, "optical_frequencies_at_gamma_cm-1": [23, 23, 197, 227, 229, 292, 292, 293, 293], "frequencies_at_zone_boundary_cm-1": {"Z": [34, 34, 61, 61, 96, 181, 228, 272, 272, 295, 309, 309], "A": [89, 89, 124, 124, 157, 157, 260, 260, 300, 300, 335, 335], "X": [91, 91, 137, 137, 146, 146, 223, 223, 265, 265, 324, 324], "M": [105, 105, 109, 109, 143, 143, 236, 236, 317, 317, 322, 322], "R": [112, 112, 127, 127, 142, 142, 267, 267, 269, 269, 319, 319]}, "dispersion_cm-1": {"(ζ, 0, 0)": {"ζ = 0": [0, 0, 0, 23, 23, 197, 227, 229, 292, 292, 293, 293], "ζ = 1/8*": [19, 47, 54, 65, 73, 192, 226, 228, 288, 288, 296, 298], "ζ = 1/4": [51, 84, 98, 105, 118, 180, 224, 225, 279, 279, 304, 310], "ζ = 3/8*": [76, 112, 116, 121, 141, 161, 223, 225, 268, 270, 316, 322], "ζ = 1/2": [91, 91, 137, 137, 146, 146, 223, 223, 265, 265, 324, 324]}, "(ζ, ζ, 0)": {"ζ = 0": [0, 0, 0, 23, 23, 197, 227, 229, 292, 292, 293, 293], "ζ = 1/8*": [32, 38, 58, 81, 109, 187, 222, 226, 292, 293, 294, 297], "ζ = 1/4": [72, 75, 75, 125, 134, 166, 216, 235, 301, 302, 304, 309], "ζ = 3/8*": [98, 108, 110, 110, 144, 149, 230, 245, 311, 313, 318, 320], "ζ = 1/2": [105, 105, 109, 109, 143, 143, 236, 236, 317, 317, 322, 322]}, "(0, 0, ζ)": {"ζ = 0": [0, 0, 0, 23, 23, 197, 227, 229, 292, 292, 293, 293], "ζ = 1/8*": [8, 8, 33, 33, 38, 193, 221, 247, 285, 285, 299, 299], "ζ = 1/4*": [22, 22, 48, 48, 69, 187, 222, 270, 278, 278, 305, 305], "ζ = 3/8*": [31, 31, 58, 58, 89, 183, 226, 274, 274, 288, 308, 308], "ζ = 1/2": [34, 34, 61, 61, 96, 181, 228, 272, 272, 295, 309, 309]}}, "density_of_states": {"bin_width_cm-1": 20, "percent_of_modes": [0, 1, 2, 5, 9, 13, 9, 9, 2, 1, 0, 6, 6, 8, 10, 14, 6]}, "mean_frequency_cm-1": 199, "mean_frequency_by_element_cm-1": {"Zr": 138, "S": 260}, "debye_temperature_of_the_mean_frequency_K": 382, "widest_gap_cm-1": 19, "branch_groups": [{"branches": 6, "range_cm-1": [0, 197], "kinetic_energy_percent": {"Zr": 86, "S": 14}}, {"branches": 6, "range_cm-1": [216, 335], "kinetic_energy_percent": {"S": 86, "Zr": 14}}], "zero_point_energy_meV_per_atom": 37.0, "vibrational_free_energy_meV_per_atom": {"50 K": 37, "100 K": 33, "200 K": 17, "298 K": -9, "600 K": -133, "1000 K": -355}, "vibrational_entropy_J_per_K_mol_atoms": {"50 K": 2.8, "100 K": 9.4, "200 K": 21.5, "298 K": 30.2, "600 K": 46.8, "1000 K": 59.4}, "isochoric_heat_capacity_J_per_K_mol_atoms": {"50 K": 5.9, "100 K": 13.6, "200 K": 20.7, "298 K": 22.8, "600 K": 24.4, "1000 K": 24.7}, "isochoric_specific_heat_at_298_K_J_per_g_K": 0.37, "mean_on_site_force_constant_N_per_m": {"Zr": 125, "S": 136}, "rms_displacement_along_one_axis_at_298_K_Å": {"Zr": 0.092, "S": 0.09}, "rms_displacement_along_one_axis_at_0_K_Å": {"Zr": 0.04, "S": 0.049}, "rms_displacement_by_axis_at_298_K_Å": {"Zr": {"c": 0.091, "perpendicular to c": 0.093}, "S": {"c": 0.102, "perpendicular to c": 0.084}}}, "structure": {"origin_choice": 2, "cell": {"a": 3.602, "c": 5.552}, "sites": [["Zr", "2c", 0.25, 0.25, 0.1861], ["S", "2c", 0.25, 0.25, 0.7036]], "relaxed_in": "r²SCAN", "starting_structure": "a calculated one from the Materials Project"}, "ground_state": {"method": "r²SCAN", "program": "dft", "energy_above_hull_meV_per_atom": 197, "magnetic_order": "none"}, "notes_on_the_results": {"notes": ["The zone's boundary is listed only where a wave doubles the cell. The softest mode there has 76% of its kinetic energy on Zr and 24% on S, and moves the atoms mostly perpendicular to c.", "The remaining notes are on the crystal's structure and ground state.", "The crystal lies 197 meV per atom above another structure of this formula, one built by analogy with a form of HfS, in space group P-6m2."]}, "run_times": {"this_property": ["r²SCAN single point (4 atoms, 2,048 k-points): 8 s on 4 vCPUs (AMD EPYC).", "r²SCAN single point, 26 runs: from 13 s (4 atoms, 2,048 k-points) to 82 s (16 atoms, 512 k-points) on 16 vCPUs (AMD EPYC), summing to 18 min.", "phonopy, phonon spectrum and thermal properties from given force constants (4 atoms): 2 s on 4 vCPUs (AMD EPYC).", "phonopy, phonon density of states from given force constants (4 atoms): 2 s on 4 vCPUs (AMD EPYC).", "phonopy, phonon dispersion from given force constants (4 atoms): 1 s on 4 vCPUs (AMD EPYC).", "Together these used 4.9 vCPU-hours."]}}